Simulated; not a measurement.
{"formula": "Ca8Rh3Au2", "space_group": "Cmmm", "property": "relaxed structure and formation energy", "method": {"name": "r²SCAN", "program": "dft", "known_error": "On alloys and other crystals with few anions or none in our tests, it missed measured formation enthalpies by 0.05 eV per atom and volumes by 1.5% on average. Its competing phases and elements may have used any of our builds. Put on one zero, their energies agreed within 0.13 meV per atom in nine of ten, but about one magnetic run in fifty ended in another state."}, "notes": ["A learned potential took the relaxation's first steps, and DFT finished it. No distortion of lower symmetry was looked for, except any that an order of spins or orbitals brings, so the crystal may be unstable against one.", "The values with spin–orbit coupling rest on a further run, with no atom moved. All the others leave it out.", "The hull is built from a list of measured and predicted phases of these elements, in the same method. Most of those were relaxed by a learned potential and then loosely by DFT, which in a few left the potential's cell as it was.", "In our tests the cohesive energies of 22 transition metals missed by 0.4 eV per atom on average, and a compound carries its elements' errors in proportion.", "The states at the Fermi level are averaged over about 0.1 eV.", "A label such as Ca1 counts that element's sites, in the structure's order.", "The formation energy is relative to fcc Ca, fcc Rh and fcc Au.", "Our list of phases has no other structure of this formula, so none was compared."], "values": {"formation_energy_eV_per_atom": -0.464, "energy_above_hull_meV_per_atom": 57, "cohesive_energy_eV_per_atom": 3.53, "band_gap_eV": 0.0, "states_at_fermi_level_per_eV_per_atom": 0.31, "unenhanced_sommerfeld_coefficient_mJ_per_K2_per_mol_of_atoms": 0.74, "density_g_per_cm3": 4.95, "volume_Å3_per_atom": 26.4, "magnetic_order": "none", "formation_energy_with_spin_orbit_eV_per_atom": -0.464, "band_gap_with_spin_orbit_eV": 0.0, "states_at_fermi_level_with_spin_orbit_per_eV_per_atom": 0.33, "dimensions_of_bonding": 3, "is_polar": false, "nearest_neighbours_Å": {"Ca–Rh": 2.94, "Ca–Au": 3.08}, "neighbours": {"Ca1": "2 Rh at 3.00 Å, 2 Au at 3.10 Å and 6 Ca (1 at 3.32, 4 at 3.50 and 1 at 3.75 Å)", "Ca2": "4 Rh (2 at 2.94 and 2 at 2.97 Å), 2 Au at 3.10 Å and 6 Ca (1 at 3.32, 4 at 3.47 and 1 at 3.75 Å)", "Ca3": "3 Rh (1 at 2.94 and 2 at 2.97 Å), 2 Au at 3.08 and 3.12 Å and 6 Ca at 3.30 to 3.77 Å", "Rh1": "8 Ca (4 at 2.94 and 4 at 2.97 Å), 4 Rh at 3.46 Å and 2 Au at 3.53 Å", "Rh2": "8 Ca (2 at 2.94, 4 at 2.97 and 2 at 3.00 Å) and 2 Rh at 3.46 Å", "Au": "8 Ca (2 at 3.08, 4 at 3.10 and 2 at 3.12 Å) and 1 Rh at 3.53 Å"}, "lowest_mixture_of_other_formulas": [{"formula": "Ca4RhAu", "space_group": "C2/c", "share_of_atoms": 0.808, "formation_energy_eV_per_atom": -0.52, "structure_is_from": "Alexandria"}, {"formula": "CaRh2", "space_group": "P6_3/mmc", "share_of_atoms": 0.144, "formation_energy_eV_per_atom": -0.448, "structure_is_by_analogy": true}, {"formula": "Ca3Au2", "space_group": "R-3", "share_of_atoms": 0.048, "formation_energy_eV_per_atom": -0.747, "structure_is_by_analogy": true}], "energy_above_that_mixture_meV_per_atom": 57}, "structure": {"cell": {"a": 9.831, "b": 14.145, "c": 4.936}, "sites": [["Ca", "4i", 0, 0.1174, 0], ["Ca", "4i", 0, 0.3826, 0], ["Ca", "8q", 0.2475, 0.3832, 0.5], ["Rh", "2c", 0.5, 0, 0.5], ["Rh", "4g", 0.2538, 0, 0], ["Au", "4j", 0, 0.2502, 0.5]], "relaxed_in": "r²SCAN", "before_relaxation": {"source": "a calculated one from the Alexandria database", "space_group": "Cmmm", "cell": {"a": 9.909, "b": 14.276, "c": 4.959}, "sites": [["Ca", "4i", 0, 0.1172, 0], ["Ca", "4i", 0, 0.3825, 0], ["Ca", "8q", 0.2472, 0.383, 0.5], ["Rh", "2c", 0.5, 0, 0.5], ["Rh", "4g", 0.253, 0, 0], ["Au", "4j", 0, 0.2492, 0.5]]}}, "notes_on_the_results": {"notes": ["No lower state came from starting with parallel spins."]}, "run_times": {"relaxation_and_ground_state": ["The learned potential PET-MAD, first guess at the structure, which DFT may not use (13 atoms): 13 s on 4 vCPUs (Intel Xeon).", "r²SCAN single point, 4 runs (13 atoms): from 18 s (96 k-points, light settings) to 32 s (96 k-points, spin-polarised, light settings) on 4 vCPUs (AMD EPYC), summing to 1.7 min.", "r²SCAN single point (13 atoms, 250 k-points): 11 s on 16 vCPUs (AMD EPYC).", "r²SCAN relaxation (13 atoms, 120 k-points, 4 steps): 9 s on 16 vCPUs (AMD EPYC).", "r²SCAN single point with band energies (13 atoms, 120 k-points, bands at 124 k-points): 21 s on 16 vCPUs (AMD EPYC).", "r²SCAN single point with density of states (13 atoms, 54 k-points, 432-point k-mesh for the density of states): 17 s on 16 vCPUs (AMD EPYC).", "r²SCAN+SOC single point with density of states (13 atoms, 54 k-points, 432-point k-mesh for the density of states): 24 s on 16 vCPUs (AMD EPYC).", "Together these used 30 vCPU-minutes."]}}